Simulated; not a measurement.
{"formula": "Li2GeO3", "space_group": "Cmc2_1", "property": "point defect", "of": {"defect": "O vacancy", "site": ["O", "8b", 0.1532, 0.1813, 0.3974]}, "method": {"name": "HSE06 supercell at one k-point, with the atoms held where r²SCAN left them after a search in PBEsol, and corrected for its size", "program": "VASP 6.6.1, with our DFT code for the band gap and the permittivities, and pydefect 0.10.1 for the correction", "known_error": "Seven anion vacancies' levels were 0.5 eV from measured ones on average."}, "notes": ["Only the nearest neighbours are listed, so longer bonds may be left out.", "The remaining notes are on the crystal's structure and ground state.", "The gap in r²SCAN is typically 20 to 30% too narrow, by our tests."], "caution": "Some of these results are doubtful; see the notes after them.", "values": {"host_band_gap_eV": 5.67, "stable_charges": [2, 0], "further_charges_may_be_stable": true, "transition_levels": [{"charges": "+2/0", "above_valence_band_eV": 2.22, "below_conduction_band_eV": 3.45}]}, "structure": {"cell": {"a": 9.583, "b": 5.449, "c": 4.852}, "sites": [["Li", "8b", 0.1755, 0.158, 0], ["Ge", "4a", 0, 0.3209, 0.4912], ["O", "4a", 0, 0.3655, 0.8621], ["O", "8b", 0.1532, 0.1813, 0.3974]], "relaxed_in": "r²SCAN", "starting_structure": "a measured one from the Crystallography Open Database"}, "ground_state": {"method": "r²SCAN", "program": "our DFT code", "energy_above_hull_meV_per_atom": 5, "magnetic_order": "none"}, "notes_on_the_results": {"notes": ["Charges from +2 to 0 were calculated, in a supercell of 72 atoms whose images lie 9.6 Å apart. There, at one mean-value k-point, away from Γ, VASP relaxed eight defect structures with PBEsol, and then, with r²SCAN, the best at each charge that the defect held. A relaxation stops, often at its first step in the second functional, once it is predicted to gain under 4 meV more in the first or 8 meV in the second, and that gain is counted. One that runs out of steps may have up to 50 meV left. The size correction (after Kumagai and Oba) uses a static permittivity of 5.8 to 7.5 by axis. Of two sites it is on the one that is lowest at a charge of +2, by 1.41 eV in PBEsol. Its other charges were started only there, and on another site its levels may differ.", "VASP then ran HSE06 on three of the defect's structures and on the perfect cell, with the atoms held. Those are the states that were stable in r²SCAN or might become so, and the hybrid hasn't tested any other charge. The valence-band top is the perfect cell's highest level, moved by r²SCAN's step from its k-point to the true top, and the gap of 5.7 eV is HSE06's by our DFT code.", "As the Fermi level rises through the gap, the defect's charge goes from +2 to 0. (+2/0) lies 2.22 eV above the valence-band top and 3.45 eV below the conduction-band bottom. It takes more than one electron at once, but there the charge +1 lies 0.10 eV higher, so near that a negative U isn't shown. No negative state was found to be stable in the gap.", "Counting from the valence-band top, the study from r²SCAN's energies, in the same gap, has (+2/0) at 2.11 eV.", "At a charge of +2, one Ge atom nearby moves 1.1 Å away from the site, and then has 4 O at 1.71 to 1.91 Å. At a charge of 0, its nearest Ge (at first 1.72 Å away) moves about 0.3 Å inwards, and its 3 nearest Li (at first 1.93 Å away) move by 0.1 to 0.4 Å outwards.", "No run was made at a negative charge, since the search stops where PBEsol shows no level of the defect's own for more electrons, so such a state isn't ruled out.", "HSE06 often makes so wide a gap too narrow, by a few tenths of an eV or, in the widest, by over 2 eV, so levels may lie further from one edge or both than is given, and one just inside the true gap may be missed.", "The remaining notes are on the crystal's structure and ground state.", "The crystal lies 5 meV per atom above another structure of this formula, one built by analogy with a form of Li₂SnO₃, in space group C2/c."]}, "run_times": {"this_property": ["Our DFT code, r²SCAN single point (12 atoms, 96 k-points): 5 s on 4 vCPUs (Intel Xeon 6975P-C).", "Our DFT code, HSE06 single point with band energies (12 atoms, 48 k-points, bands at 3 k-points): 31 s on 16 vCPUs (AMD EPYC).", "Our DFT code, r²SCAN single point with band energies (12 atoms, 162 k-points, bands at 4 k-points): 13 s on 4 vCPUs (AMD EPYC).", "Our DFT code, r²SCAN DFPT Γ-point phonons, permittivity and Born charges with their ground state (12 atoms, 96 k-points, further k-points of its own for the field's response): 35 s on 4 vCPUs (AMD EPYC 9R45).", "pydefect, finite-size charge corrections, 9 runs: 2 to 3 s each on 4 vCPUs, summing to 21 s.", "Its runs, timed or not, include those on the perfect crystal, and the semilocal search for the defect's structures."]}}